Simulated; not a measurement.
{"guest": "H", "face": "TaSi₂(10-12)", "about": "H in place of Ta, from the face inwards. That bears on whether it gathers at the face of a growing film of TaSi2, or is buried in it. The face was cut from the crystal with a = 4.80, c = 6.59 Å, with Si outermost.", "method": "Plane-wave PAW DFT in VASP 6.6.1, with its usual datasets at 450 eV. rev-vdW-DF2 made the structures, from the proposals of the learned potential PET-MAD. RPBE, BEEF-vdW and r²SCAN+rVV10 are single points on those, with all lengths scaled to each one's own lattice. The face is an ideal one, in a small cell with no other defect, and energies are electronic unless they say otherwise. The slab is Ta24Si52, 10.2 Å thick with its lowest 24 atoms held, in a cell of 1.02 nm² by 23.9 Å. Its k-mesh is 2×2 shifted for structures and 4×3 shifted for energies, which are extrapolated from a Gaussian smearing of 0.2 eV, and have a dipole correction. The slab's runs have no spin, and each state was tested for a magnet from one start in rev-vdW-DF2. As the clean slab relaxed, an atom moved by 0.37 Å from the ideal cut. Against rev-vdW-DF2's, lengths are +0.6% in RPBE, +0.0% in BEEF-vdW, -0.5% in r²SCAN+rVV10. The guest is counted from ½ H2, in the gas, and the atom that it replaces from solid Ta, which needn't be in equilibrium with this compound.", "search": "One Ta atom was replaced in each of 4 of its planes. At each site, PET-MAD relaxed 32 starts up to 1.5 Å off the site, and DFT the lowest one or two that stayed within 2.4 Å of it and left the other atoms on theirs. Any structure in which whole planes of the film had slid was set aside, even if lower, since these values are for the unfaulted film. The guest may be lower between the atoms, on top of the face, or where a neighbour has filled the site, none of which is sought here, and nor is any barrier.", "known_errors": ["Our check against measurements, mostly quoted ones, had only lone atoms in pure metals, with no halogen and only two on a lattice site. It added the interstitials' zero-point energies. For the deepest H's energy against the enthalpy of solution in the bulk, in 14 cases (H), rev-vdW-DF2 was off by a mean 0.11 eV (24% of their mean size), and by 21% in the changes between them, which met our mark. The first figure is 42% in RPBE, 52% in BEEF-vdW and 23% in r²SCAN+rVV10. For the face's state against the deepest, beside the enthalpy of segregation, in 15 cases (C, S, Si and H), rev-vdW-DF2 was off by a mean 0.29 eV (23% of their mean size), and by 56% in the changes between them, which missed our mark. The first figure is 25% in RPBE, 25% in BEEF-vdW and 30% in r²SCAN+rVV10. Those on a lattice site were off by 0.70 eV (50%) and 0.75 eV (79%), against measurements that we had marked beforehand as weak.", "In random samples, the differences between a case's states and tops moved by a mean 0.01 eV (1% of their mean size) and at most 0.10 eV, in 174 cases, with two more k-points each way in rev-vdW-DF2. Lone atoms' formation energies then moved by a mean 0.01 eV (1% of their mean size) and at most 0.14 eV, in 171 cases. The Bader charges' grid wasn't tested.", "Our DFT code, a second code with its own datasets, differed on the energies between states and tops by a mean 0.02 eV (1% of their mean size) and at most 0.14 eV, in 122 cases, and in r²SCAN+rVV10 by a mean 0.02 eV (1% of their mean size) and at most 0.15 eV, in 122 cases. It didn't repeat the formation energies.", "On lattice sites, a larger slab moved those differences in rev-vdW-DF2 by a mean 0.11 eV (13% of their mean size) and at most 0.53 eV, in 18 cases, and the formation energies by a mean 0.09 eV (5% of their mean size) and at most 0.59 eV, in 20 cases.", "Between the atoms, a larger slab moved those differences in rev-vdW-DF2 by a mean 0.08 eV (4% of their mean size) and at most 0.37 eV, in 9 cases, and the formation energies by a mean 0.05 eV (4% of their mean size) and at most 0.20 eV, in 9 cases.", "With three times the starts, on the same potential, 1 of 119 states and 1 of 15 tops were new or over 0.05 eV lower."], "sites": [{"site_under_the_outermost_atoms_Å": 0.8, "outcome": "No minimum was found with the guest on that site. DFT's starts ended 4 with the guest over 2.4 Å from the site."}, {"site_under_the_outermost_atoms_Å": 1.2, "the_guest_lies": "at the side of the vacancy, whose own cost these energies include", "formation_energy_eV": {"rev-vdW-DF2": 2.52, "RPBE": 2.68, "BEEF-vdW": 2.75, "r²SCAN+rVV10": 2.81, "range": "0.29 eV, 11% of their mean size", "signs": "agree"}, "energy_over_that_at_4.2_Å_eV": {"rev-vdW-DF2": -1.42, "RPBE": -1.32, "BEEF-vdW": -1.53, "r²SCAN+rVV10": -1.47, "range": "0.21 eV, 15% of their mean size", "signs": "agree"}, "in_rev-vdW-DF2": {"move_off_the_site_Å": 1.9, "height_over_the_clean_face's_outermost_atoms_Å": -0.07, "nearest_neighbours_Å": {"Si": [1.68], "Ta": [1.95]}, "bader_charge_e": -0.53, "largest_move_of_a_film_atom_Å": 0.55, "it_and_its_neighbours_Å": "H 0.00 0.00 -0.07; Si -1.32 1.01 0.21; Ta 1.09 1.45 -0.79"}}, {"site_under_the_outermost_atoms_Å": 3.3, "the_guest_lies": "at the side of the vacancy, whose own cost these energies include", "formation_energy_eV": {"rev-vdW-DF2": 3.33, "RPBE": 3.42, "BEEF-vdW": 3.65, "r²SCAN+rVV10": 3.61, "range": "0.32 eV, 9% of their mean size", "signs": "agree"}, "energy_over_that_at_4.2_Å_eV": {"rev-vdW-DF2": -0.6, "RPBE": -0.59, "BEEF-vdW": -0.63, "r²SCAN+rVV10": -0.67, "range": "0.08 eV, 13% of their mean size", "signs": "agree"}, "in_rev-vdW-DF2": {"move_off_the_site_Å": 1.63, "height_over_the_clean_face's_outermost_atoms_Å": -3.34, "nearest_neighbours_Å": {"Si": [1.75, 2.14], "Ta": [1.89]}, "bader_charge_e": -0.49, "largest_move_of_a_film_atom_Å": 0.52, "it_and_its_neighbours_Å": "H 0.00 0.00 -3.34; Si -1.44 -0.06 -2.35; Ta -0.02 -1.84 -3.74; Si 0.09 0.34 -5.46"}}, {"site_under_the_outermost_atoms_Å": 4.2, "the_guest_lies": "at the side of the vacancy, whose own cost these energies include", "formation_energy_eV": {"rev-vdW-DF2": 3.93, "RPBE": 4.0, "BEEF-vdW": 4.28, "r²SCAN+rVV10": 4.28, "range": "0.35 eV, 8% of their mean size", "signs": "agree"}, "in_rev-vdW-DF2": {"move_off_the_site_Å": 1.51, "height_over_the_clean_face's_outermost_atoms_Å": -2.98, "nearest_neighbours_Å": {"Ta": [1.82], "Si": [1.91, 2.03]}, "bader_charge_e": -0.4, "largest_move_of_a_film_atom_Å": 0.27, "it_and_its_neighbours_Å": "H 0.00 0.00 -2.98; Ta 0.47 0.40 -1.27; Si 1.81 -0.54 -3.28; Si -0.71 -1.71 -2.12"}}], "doubts": ["Some of these results are doubtful; see the notes after them."], "notes_on_the_results": {"doubts": ["The state at 1.2 Å isn't the lowest that was found. A structure with the guest over 2.4 Å from the site lies 0.65 eV lower, in rev-vdW-DF2 on the structures' mesh, and such structures weren't sought for themselves."]}, "run_times": ["rev-vdW-DF2 single points on a crystal at several volumes in VASP, 2 runs (1 to 9 atoms): 398 to 716 s each on 16 vCPUs (AMD EPYC).", "RPBE single points on a crystal at several volumes in VASP, 2 runs (1 to 9 atoms): 25 to 119 s each on 16 vCPUs (AMD EPYC).", "BEEF-vdW single points on a crystal at several volumes in VASP, 2 runs (1 to 9 atoms): 386 to 758 s each on 16 vCPUs (AMD EPYC).", "r²SCAN+rVV10 single points on a crystal at several volumes in VASP, 2 runs (1 to 9 atoms): 97 to 454 s each on 16 vCPUs (AMD EPYC).", "a search with the learned potential PET-MAD, 5 runs (76 atoms): 53 to 113 s each on 16 vCPUs (AMD EPYC, Intel Xeon).", "rev-vdW-DF2 relaxation of a slab in VASP, with the learned potential PET-MAD choosing the steps, 13 runs (76 atoms): 367 to 2,074 s each on 16 vCPUs (AMD EPYC, Intel Xeon).", "rev-vdW-DF2 single point on a slab in VASP, with Bader's charges by critic2, 5 runs (76 atoms): 429 to 746 s each on 16 vCPUs (AMD EPYC, Intel Xeon).", "RPBE, BEEF-vdW and r²SCAN+rVV10 single points on a slab in VASP, 4 runs (76 atoms): 2,174 to 3,649 s each on 16 vCPUs (AMD EPYC, Intel Xeon).", "rev-vdW-DF2 test for spin in VASP, 4 runs (76 atoms): 660 to 762 s each on 16 vCPUs (AMD EPYC, Intel Xeon).", "rev-vdW-DF2 relaxation of a molecule, and its single points in four functionals, in VASP (2 atoms): 132 s on 16 vCPUs (AMD EPYC)."]}